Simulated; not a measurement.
{"series": "Permittivity and gap: rutile TiO₂ with n times 1 Zn for Ti and 2 interstitial H, in the lowest arrangement found, stress-free", "what_changes": "the share", "about": "These values are gathered from the members' own records, and the series may have further members that aren't given here. A pair of members is compared in the methods that have both. The methods disagree on it if two put it in opposite orders, each by more than any stated margin, and it's otherwise too close to tell if one is within that margin. Signs are counted likewise. A percentage is null where the mean size is within the margin. Agreement between methods doesn't show that they're right.", "quantities": [{"quantity": "1000 over the mean static permittivity", "methods_and_checks": [{"for": ["n = 0"], "about": "DFT in VASP at 0 K, in small ordered cells, from structures that the learned potential PET-MAD proposed. Each functional has its own relaxations. A ferroelectric cell's permittivity is that of one frozen domain. So a dopant or strain that makes it more polar can lower it here, and yet raise it at room temperature, by bringing the Curie point nearer. No such permittivity has a check against measurements. Of the checks against measurements that bear on such cells, r²SCAN+rVV10 passed 1 and missed 2, as the members' records say. Undoped rutile TiO₂ is much too soft here. Its permittivity in r²SCAN+rVV10 is about 270 along a and 440 along c, against a measured 90 and 167 at room temperature, and 115 and 251 at 4 K (Samara and Peercy). So it probably turns polar too readily with strain or dopants. In PBEsol even the stress-free crystal distorts, by its vibration at (½, ½, ¼), which the real one doesn't."}, {"for": ["n = 1 in 16 formula units, Ti₁₅ZnH₂O₃₂", "n = 1 in 8 formula units, Ti₇ZnH₂O₁₆"], "about": "DFT in VASP at 0 K, in small ordered cells, from structures that the learned potential PET-MAD proposed. Each functional has its own relaxations. A ferroelectric cell's permittivity is that of one frozen domain. So a dopant or strain that makes it more polar can lower it here, and yet raise it at room temperature, by bringing the Curie point nearer. No such permittivity has a check against measurements. Of the checks against measurements that bear on such cells, r²SCAN+rVV10 passed 1 and missed 3, as the members' records say. It missed the check of changes with doping and alloying. A doped cell is one arrangement in one shape of cell, either of which can decide the sign of a change. Undoped rutile TiO₂ is much too soft here. Its permittivity in r²SCAN+rVV10 is about 270 along a and 440 along c, against a measured 90 and 167 at room temperature, and 115 and 251 at 4 K (Samara and Peercy). So it probably turns polar too readily with strain or dopants. In PBEsol even the stress-free crystal distorts, by its vibration at (½, ½, ¼), which the real one doesn't."}], "members": [{"member": "n = 0", "note": "Its own record lists a doubt.", "r²SCAN+rVV10": 3.1, "PBEsol": 2.1, "LDA": 4.1}, {"member": "n = 1 in 16 formula units, Ti₁₅ZnH₂O₃₂", "note": "By formal charges, its ions' shifts give a polarisation in µC/cm² of 0 in r²SCAN+rVV10, 1.7 in PBEsol and 0 in the LDA. Its own record lists a doubt.", "r²SCAN+rVV10": 4.8, "LDA": 7.3}, {"member": "n = 1 in 8 formula units, Ti₇ZnH₂O₁₆", "note": "By formal charges, its ions' shifts give a polarisation in µC/cm² of 13.6 in r²SCAN+rVV10, 14.5 in PBEsol and 10.2 in the LDA.", "r²SCAN+rVV10": 17.1, "PBEsol": 16.4, "LDA": 16.9}]}, {"quantity": "the permittivity between fields of ±1 MV/cm along the most polarisable axis", "methods_and_checks": [{"for": ["n = 0"], "about": "DFT in VASP at 0 K, in small ordered cells, from structures that the learned potential PET-MAD proposed. Each functional has its own relaxations. Of the checks against measurements that bear on such cells, r²SCAN+rVV10 passed none and missed 1, as the members' records say."}, {"for": ["n = 1 in 16 formula units, Ti₁₅ZnH₂O₃₂", "n = 1 in 8 formula units, Ti₇ZnH₂O₁₆"], "about": "DFT in VASP at 0 K, in small ordered cells, from structures that the learned potential PET-MAD proposed. Each functional has its own relaxations. Of the checks against measurements that bear on such cells, r²SCAN+rVV10 passed none and missed 1, as the members' records say. A doped cell is one arrangement in one shape of cell, either of which can decide the sign of a change."}], "members": [{"member": "n = 0", "note": "Its own record lists a doubt.", "r²SCAN+rVV10": 304.0, "PBEsol": 415.0, "LDA": 272.0}, {"member": "n = 1 in 16 formula units, Ti₁₅ZnH₂O₃₂", "note": "The field switches it in PBEsol. Its own record lists a doubt.", "r²SCAN+rVV10": 207.0, "PBEsol": 263.0, "LDA": 180.0}, {"member": "n = 1 in 8 formula units, Ti₇ZnH₂O₁₆", "r²SCAN+rVV10": 87.6, "PBEsol": 95.6, "LDA": 82.2}], "agreement": {"margin": 8.2, "all methods": {"on_each_member's_sign": {"agree": 3, "disagree": 0}, "on_each_pair's_order": {"agree": 3, "disagree": 0}}, "PBEsol against r²SCAN+rVV10": {"on_each_member's_sign": {"agree": 3, "disagree": 0}, "on_each_pair's_order": {"agree": 3, "disagree": 0}, "mean_difference": 58.3, "mean_absolute_difference_as_percent_of_the_mean_size": 29.2, "mean_absolute_difference_in_changes_between_members_as_percent_of_their_mean_size": 47.6}, "LDA against r²SCAN+rVV10": {"on_each_member's_sign": {"agree": 3, "disagree": 0}, "on_each_pair's_order": {"agree": 3, "disagree": 0}, "mean_difference": -21.5, "mean_absolute_difference_as_percent_of_the_mean_size": 10.8, "mean_absolute_difference_in_changes_between_members_as_percent_of_their_mean_size": 12.3}}}, {"quantity": "the gap, in eV", "methods_and_checks": [{"for": ["n = 0"], "about": "DFT in VASP at 0 K, in small ordered cells, from structures that the learned potential PET-MAD proposed. Each functional has its own relaxations, but for the hybrids and any G₀W₀, which are on the r²SCAN+rVV10 structures. Of the checks against measurements that bear on such cells, HSE06 passed 1 and missed none, as the members' records say."}, {"for": ["n = 1 in 16 formula units, Ti₁₅ZnH₂O₃₂", "n = 1 in 8 formula units, Ti₇ZnH₂O₁₆"], "about": "DFT in VASP at 0 K, in small ordered cells, from structures that the learned potential PET-MAD proposed. Each functional has its own relaxations, but for the hybrids and any G₀W₀, which are on the r²SCAN+rVV10 structures. Of the checks against measurements that bear on such cells, HSE06 passed 1 and missed none, as the members' records say. A doped cell is one arrangement in one shape of cell, either of which can decide the sign of a change."}], "members": [{"member": "n = 0", "note": "Its own record lists a doubt.", "r²SCAN+rVV10": 2.21, "PBEsol": 1.87, "LDA": 1.84, "HSE06": 3.4, "dielectric-dependent hybrid": 3.0, "G₀W₀": 3.56}, {"member": "n = 1 in 16 formula units, Ti₁₅ZnH₂O₃₂", "note": "Its own record lists a doubt.", "r²SCAN+rVV10": 2.42, "PBEsol": 2.08, "LDA": 2.08, "HSE06": 3.61, "dielectric-dependent hybrid": 3.31}, {"member": "n = 1 in 8 formula units, Ti₇ZnH₂O₁₆", "r²SCAN+rVV10": 2.8, "PBEsol": 2.46, "LDA": 2.38, "HSE06": 4.0, "dielectric-dependent hybrid": 3.8}], "agreement": {"margin": 0.02, "all methods": {"on_each_member's_sign": {"agree": 3, "disagree": 0}, "on_each_pair's_order": {"agree": 3, "disagree": 0}}, "PBEsol against r²SCAN+rVV10": {"on_each_member's_sign": {"agree": 3, "disagree": 0}, "on_each_pair's_order": {"agree": 3, "disagree": 0}, "mean_difference": -0.34, "mean_absolute_difference_as_percent_of_the_mean_size": 13.7, "mean_absolute_difference_in_changes_between_members_as_percent_of_their_mean_size": 0.0}, "LDA against r²SCAN+rVV10": {"on_each_member's_sign": {"agree": 3, "disagree": 0}, "on_each_pair's_order": {"agree": 3, "disagree": 0}, "mean_difference": -0.377, "mean_absolute_difference_as_percent_of_the_mean_size": 15.2, "mean_absolute_difference_in_changes_between_members_as_percent_of_their_mean_size": 13.6}, "HSE06 against r²SCAN+rVV10": {"on_each_member's_sign": {"agree": 3, "disagree": 0}, "on_each_pair's_order": {"agree": 3, "disagree": 0}, "mean_difference": 1.19, "mean_absolute_difference_as_percent_of_the_mean_size": 48.2, "mean_absolute_difference_in_changes_between_members_as_percent_of_their_mean_size": 1.7}, "dielectric-dependent hybrid against r²SCAN+rVV10": {"on_each_member's_sign": {"agree": 3, "disagree": 0}, "on_each_pair's_order": {"agree": 3, "disagree": 0}, "mean_difference": 0.893, "mean_absolute_difference_as_percent_of_the_mean_size": 36.1, "mean_absolute_difference_in_changes_between_members_as_percent_of_their_mean_size": 35.6}}}]}